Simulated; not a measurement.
{"formula": "CdSb", "space_group": "Pbca", "property": "relaxed structure and formation energy", "method": {"name": "r²SCAN+rVV10", "program": "dft"}, "notes": ["A learned potential took the relaxation's first steps, and DFT finished it. No distortion of lower symmetry was looked for, except any that an order of spins or orbitals brings, so the crystal may be unstable against one.", "The values with spin–orbit coupling rest on a further run, with no atom moved. All the others leave it out.", "The hull is built from a list of measured and predicted phases of these elements, in the same method. Most of those were relaxed by a learned potential and then loosely by DFT, which in a few left the potential's cell as it was.", "The formation energy is relative to hcp Cd and rhombohedral Sb."], "caution": "Some of these results are doubtful; see the notes after them.", "values": {"formation_energy_eV_per_atom": -0.082, "energy_above_hull_meV_per_atom": 0, "cohesive_energy_eV_per_atom": 2.14, "band_gap_eV": 0.33, "gap_is_direct": false, "least_direct_gap_eV": 0.59, "density_g_per_cm3": 6.74, "volume_Å3_per_atom": 28.83, "magnetic_order": "none", "formation_energy_with_spin_orbit_eV_per_atom": -0.08, "band_gap_with_spin_orbit_eV": 0.31, "least_direct_gap_with_spin_orbit_eV": 0.57, "dimensions_of_bonding": 3, "is_polar": false, "nearest_neighbours_Å": {"Cd–Sb": 2.81}, "neighbours": {"Cd": "4 Sb at 2.81 to 3.10 Å and 1 Cd at 3.09 Å", "Sb": "4 Cd at 2.81 to 3.10 Å and 1 Sb at 2.82 Å"}, "lowest_mixture_of_other_formulas": [{"formula": "Cd6Sb5", "space_group": "R-3c", "share_of_atoms": 0.786, "formation_energy_eV_per_atom": -0.044}, {"formula": "CdSb2", "space_group": "I4_122", "share_of_atoms": 0.214, "formation_energy_eV_per_atom": -0.035, "structure_is_by_analogy": true}], "energy_above_that_mixture_meV_per_atom": -40}, "measured": ["Measured at an unlisted temperature: a = 6.471 Å, b = 8.253 Å and c = 8.526 Å (Wyckoff, Crystal Structures, volume 1, 1963; COD 9008881). The relaxed volume is 1.3% larger. In the measured cell, the relaxed fractional coordinates put every atom within 0.05 Å of its measured place.", "The measured enthalpy of formation is −0.07 eV per atom, at 298 K, taken here to be of the form with space group Pbca (quoted by Stevanović et al., Physical Review B, 2012).", "The measured band gap is 0.45 eV, an indirect gap, at room temperature, by infrared absorption, on a single crystal, taken here to be of the form with space group Pbca (Ermanis and Miller, Journal of The Electrochemical Society, 1961).", "The measured melting point is 729 K (quoted by Carlson, thesis, 1967).", "The measured refractive index is 4.7, for light polarised along a, at 3–15 μm, by interference fringes in transmission, on a single crystal (Carlson, thesis, 1967). In this crystal's measurements the axes have been renamed where needed, so that they should be the calculated cell's. The papers may name them otherwise.", "A measured enthalpy of formation is usually for about 298 K, and from the elements in their standard states. It includes zero-point motion and the heat that the compound and its elements take up from 0 K, which a calculated formation energy leaves out.", "A measured gap includes the effects of vibrations and of spin–orbit coupling, which usually narrow it, and an optical one is lower again by the exciton's binding. Where the gap is indirect, a value that isn't said to be direct or indirect may be the lowest direct gap.", "Measured: band gap 0.45 eV (298 K).", "Measured: band gap 0.5 eV.", "Measured: density 6.92 g/cm³ (orthorhombic).", "Measured: density 6.66 g/cm³.", "Measured: formation enthalpy -14.4 kJ/mol, or -0.0746 eV/atom (298 K).", "Measured: formation enthalpy -14.4 kJ/mol (298 K).", "Measured: volume 28.46 Å³/atom (diffraction)."], "structure": {"cell": {"a": 6.496, "b": 8.281, "c": 8.575}, "sites": [["Cd", "8c", 0.0454, 0.1203, 0.1331], ["Sb", "8c", 0.1395, 0.5741, 0.8965]], "relaxed_in": "r²SCAN+rVV10", "before_relaxation": {"source": "a measured one from the Crystallography Open Database", "space_group": "Pbca", "cell": {"a": 6.471, "b": 8.253, "c": 8.526}, "sites": [["Cd", "8c", 0.044, 0.119, 0.128], ["Sb", "8c", 0.136, 0.572, 0.892]]}}, "notes_on_the_results": {"notes": ["With a gap as narrow as this crystal's, r²SCAN+rVV10 can put the wrong valley lowest, as it does in Ge.", "Learned potentials relaxed some other structures of this formula and put them higher, and DFT didn't calculate them. The nearest is in space group Pmmm, and is estimated to lie about 215 meV per atom higher.", "The relaxed crystal is itself among the listed phases, one from the Materials Project, and the Materials Project or the COD lists a sample in its space group.", "No moments survive from a start with parallel spins.", "The band gap is indirect, from a point near k = (0.43, 0, 0) to a point near k = (0.28, 0.23, 0.13). At their nearest, the two edges' k-points lie 0.25 Å⁻¹ apart. The least direct gap lies at a point near k = (0.47, 0, 0). Here k is in the reciprocal axes of the conventional cell.", "In r²SCAN+rVV10, a gap as narrow as this crystal's is often half the real one, or less."], "on_the_method": {"known_error": "On compounds with a large volume per atom in our tests, it missed measured formation enthalpies by 0.06 eV per atom and volumes by 1.7% on average. Its competing phases and elements may have used any of our builds. Put on one zero, their energies agreed within 0.13 meV per atom in nine of ten, but about one magnetic run in fifty ended in another state."}}, "run_times": {"relaxation_and_ground_state": ["r²SCAN+rVV10 single point, 2 runs (16 atoms): 13 s (36 k-points) and 23 s (24 k-points, spin-polarised) on 4 vCPUs (AMD EPYC).", "r²SCAN+rVV10 single point, 2 runs (16 atoms): 11 s (128 k-points) and 13 s (96 k-points) on 16 vCPUs (AMD EPYC).", "r²SCAN+rVV10 relaxation (16 atoms, 54 k-points, 6 steps): 23 s on 16 vCPUs (AMD EPYC).", "r²SCAN+rVV10 single point with band energies, 3 runs (16 atoms, 54 k-points): from 14 s (bands at 29 k-points) to 20 s (bands at 85 k-points) on 16 vCPUs (AMD EPYC), summing to 51 s.", "r²SCAN+rVV10 single point with band energies (16 atoms, 54 k-points, bands at 7 k-points): 22 s on 4 vCPUs (AMD EPYC).", "r²SCAN+rVV10+SOC single point with band energies (16 atoms, 36 k-points, bands at 16 k-points): 31 s on 16 vCPUs (AMD EPYC).", "Together these used 38 vCPU-minutes."]}}